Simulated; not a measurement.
{"formula": "LiVO(PO4)", "space_group": "P-1", "property": "band gap", "method": {"name": "HSE06, without phonons or spin–orbit coupling", "program": "dft", "known_error": "In our tests on seven magnetic oxides of Ti or V, HSE06's gap was 0.9 to 2.2 eV wider than the measured one."}, "notes": ["Excitations within a partly filled d shell can absorb light far below this gap.", "Coordinates of k are in the reciprocal axes of the conventional cell.", "The remaining notes are on the crystal's structure and ground state.", "r²SCAN+U can choose the wrong magnetic order, or give one to a crystal that really has none.", "A U can give moments to a compound with one d electron that really has none, as it does the metal SrVO₃, and VO₂, whose ions really pair."], "caution": "The crystal's structure or ground state is in some doubt; see the notes after the results.", "values": {"band_gap_eV": 3.21, "gap_type": "indirect, but nearly direct", "valence_top_at": "zone-boundary point k = (0.5, 0, 0)", "conduction_bottom_at": "zone-boundary point k = (0.5, 0, 0.5)", "least_direct_gap_eV": 3.22, "least_direct_gap_at": "zone-boundary point k = (0.5, 0, 0)", "sizes_of_the_largest_moments_within_atomic_spheres_μB": {"V": 0.73}}, "structure": {"cell": {"a": 6.833, "b": 7.123, "c": 7.823, "alpha": 90.01, "beta": 88.63, "gamma": 62.93}, "sites": [["Li", "2i", 0.1904, 0.3191, 0.4298], ["Li", "2i", 0.2943, 0.7898, 0.0721], ["V", "2i", 0.2508, 0.5292, 0.7661], ["V", "2i", 0.2553, 0.0256, 0.7368], ["P", "2i", 0.2322, 0.7418, 0.4079], ["P", "2i", 0.2701, 0.2526, 0.0933], ["O", "2i", 0.0544, 0.4126, 0.1793], ["O", "2i", 0.0706, 0.85, 0.2633], ["O", "2i", 0.1454, 0.6167, 0.5241], ["O", "2i", 0.2437, 0.0811, 0.9913], ["O", "2i", 0.2268, 0.7589, 0.8326], ["O", "2i", 0.2676, 0.2415, 0.674], ["O", "2i", 0.2674, 0.9032, 0.5131], ["O", "2i", 0.3672, 0.3642, 0.9745], ["O", "2i", 0.423, 0.157, 0.2452], ["O", "2i", 0.4435, 0.5903, 0.3133]], "relaxed_in": "r²SCAN+U (U = 1 eV on V)", "starting_structure": "a calculated one from the Materials Project"}, "ground_state": {"method": "r²SCAN+U", "program": "dft", "energy_above_hull_meV_per_atom": 11, "band_gap_eV": 1.62, "magnetic_order": "antiferromagnetic"}, "notes_on_the_results": {"notes": ["The remaining notes are on the crystal's structure and ground state.", "The crystal lies 11 meV per atom above another structure of this formula, one from the Materials Project in space group Pnma."]}, "run_times": {"this_property": ["HSE06 single point with band energies (32 atoms, 3×3×3 k-mesh, bands at 9 k-points, spin-polarised): 2.3 min on 16 vCPUs (AMD EPYC)."]}}